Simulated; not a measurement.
{"formula": "La4Rh3Ge", "space_group": "Pmm2", "property": "Bader charges", "method": {"name": "r²SCAN, with Bader's analysis of the density", "program": "our DFT code", "known_error": "In our tests on over 100 crystals, our DFT code's and VASP's mean charges of an element differed by 0.01 e in the median, and by about 0.3 e at most, in perchlorates, where our DFT code's match a calculation with all the electrons."}, "notes": ["Sites are numbered by element in the order of the structure's list, and are given only where an element's atoms differ by 0.05 e or more.", "A Bader charge is not an oxidation state: in a salt it's usually smaller, and in an alloy it also counts how the atoms share the space.", "Our own script averages the atoms' charges, and gives any maximum of the density on a bond between two like atoms of a non-metal or metalloid to those atoms.", "Electrons between the atoms, as in an electride, count as an atom's unless the density has a maximum there."], "values": {"mean_charges_e": {"La": 1.28, "Rh": -1.31, "Ge": -1.18}, "charges_of_unlike_sites_e": {"La1": 1.31, "La2": 1.24, "La3": 1.25, "La4": 1.33, "Rh1": -1.34, "Rh2": -1.36, "Rh3": -1.25}, "mean_basin_volumes_Å3": {"La": 23.1, "Rh": 25.9, "Ge": 26.2}}, "structure": {"cell": {"a": 4.289, "b": 4.426, "c": 10.335}, "sites": [["La", "1a", 0, 0, 0], ["La", "1b", 0, 0.5, 0.2978], ["La", "1c", 0.5, 0, 0.4963], ["La", "1d", 0.5, 0.5, 0.7766], ["Rh", "1a", 0, 0, 0.7419], ["Rh", "1b", 0, 0.5, 0.5548], ["Rh", "1c", 0.5, 0, 0.2238], ["Ge", "1d", 0.5, 0.5, 0.0843]], "relaxed_in": "r²SCAN", "starting_structure": "a calculated one from the Alexandria database"}, "ground_state": {"method": "r²SCAN", "program": "our DFT code", "energy_above_hull_meV_per_atom": 64, "magnetic_order": "none"}, "run_times": {"this_property": ["Our DFT code, r²SCAN single point with Bader charges (8 atoms, 432 k-points): 50 s on 4 vCPUs (AMD EPYC)."]}}